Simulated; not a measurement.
{"formula": "HfZrV2As2", "space_group": "I4mm", "property": "orbital make-up of the electronic states", "method": {"name": "r²SCAN, with Löwdin's projections of the states", "program": "our DFT code", "known_error": "In our tests on 61 crystals, our DFT code and VASP agreed within 0.05 eV on a centre and 1 point on a share nine times in ten, but another choice of orbitals often changes a share by 10 to 60% of itself, and typically moves a centre by 0.1 eV, or by 0.3 for an early metal's d and 0.7 for a metal's p."}, "notes": ["Our DFT code projects the states on free atoms' orbitals, made orthogonal by Löwdin's method, and our own script averages over energy, so counts and shares are approximate.", "A shell's centre is the mean energy of the middle 80% of its filled states, over all its element's atoms, and its marks are the means around their 10% and 90% points. Its count includes its share of the bonds, so a formally empty shell has one too.", "Energies are from the Fermi level, and states are counted down to −17 eV. A shell may have gaps between its marks, so its centre is a mean and needn't be a level. Weight in a distant band can pull a mark far out, and the centre too.", "Densities of states are of both spins, and are converged to about 5%, except beside narrow peaks and in dips. Those at the Fermi level are averaged over about 0.1 eV, so beside a steep edge they take in its tail.", "The rest of the states lies in shells that aren't named, such as most elements' outer s, or in no orbital, as between the atoms. Most metals' empty p shells aren't projected on, so their neighbours' counts and shares take in part of that weight.", "These states are calculated without spin–orbit coupling, which would split Hf 5d."], "caution": "The crystal's structure or ground state is in some doubt; see the notes after the results.", "values": {"filled_shells": {"Hf 5d": {"electrons_per_atom": 3.3, "centre_eV": -2.89, "lower_mark_eV": null, "upper_mark_eV": -0.7}, "Zr 4d": {"electrons_per_atom": 3.3, "centre_eV": -2.73, "lower_mark_eV": -7.3, "upper_mark_eV": -0.7}, "V 3d": {"electrons_per_atom": 4.0, "centre_eV": -1.95, "lower_mark_eV": -4.7, "upper_mark_eV": -0.6}, "As 4s": {"electrons_per_atom": 1.5, "centre_eV": -12.6, "lower_mark_eV": -13.3, "upper_mark_eV": -10.7}, "As 4p": {"electrons_per_atom": 3.8, "centre_eV": -4.78, "lower_mark_eV": -6.4, "upper_mark_eV": -3.1}}, "states_at_the_fermi_level_per_eV_per_atom": 0.5, "mean_states_per_eV_per_atom_in_ranges_from_the_fermi_level": {"−1.5 to 0 eV": 0.62, "−0.3 to 0 eV": 0.47, "0 to 0.3 eV": 0.47, "0 to 1.5 eV": 0.84}, "shares_at_the_fermi_level_percent": {"V 3d": 46, "Zr 4d": 22, "Hf 5d": 20, "As 4p": 6, "As 4s": 1, "the rest": 6}, "states_at_the_fermi_level_per_eV_per_atom_of_its_element": {"Hf 5d": 0.59, "Zr 4d": 0.65, "V 3d": 0.7, "As 4s": 0.009, "As 4p": 0.089}}, "structure": {"cell": {"a": 3.754, "c": 14.117}, "sites": [["Hf", "2a", 0, 0, 0], ["Zr", "2a", 0, 0, 0.348], ["V", "4b", 0, 0.5, 0.1732], ["As", "2a", 0, 0, 0.5454], ["As", "2a", 0, 0, 0.8014]], "relaxed_in": "r²SCAN", "starting_structure": "a calculated one from the Open Quantum Materials Database"}, "ground_state": {"method": "r²SCAN", "program": "our DFT code", "energy_above_hull_meV_per_atom": 7, "magnetic_order": "antiferromagnetic"}, "notes_on_the_results": {"notes": ["Part of Hf 5d lies far down, among the s bands, which pull its lower mark down to −8.0 eV, so that isn't given as a value.", "Within 1.5 eV of the Fermi level the density of states, per eV and atom and averaged over about 0.1 eV, is highest (1.39) at −1.45 eV. It stays above half of that from −2.08 to −1.12 eV, which reaches beyond those 1.5 eV. Within 1.5 eV of the Fermi level it is lowest (0.33) at −0.55 eV.", "The remaining notes are on the crystal's structure and ground state.", "Only some starts reach its moments, and DFT often gives such a metal moments that the real one lacks, so this one's may not be real."]}, "run_times": {"this_property": ["Our DFT code, r²SCAN single point with density of states (6 atoms, 10×10×10 k-mesh, 18×18×18 k-mesh for the density of states, spin-polarised): 2.4 min on 16 vCPUs (AMD EPYC)."]}}